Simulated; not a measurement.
{"formula": "PtN2S2", "space_group": "C2/m", "property": "point defect", "of": {"defect": "Si on N's site"}, "method": {"name": "HSE06 supercell at one k-point, with the atoms held where r²SCAN+rVV10 left them after a search in PBEsol, and corrected for its size", "program": "VASP 6.6.1, with our DFT code for the band gap and the permittivities, our DFT code for the search for higher spins, and pydefect 0.10.1 for the correction"}, "notes": ["Charges from +3 to −1 were calculated, in a supercell of 60 atoms whose images lie 10.6 Å apart. There, at one mean-value k-point, away from Γ, VASP relaxed 19 defect structures with PBEsol, and then, with r²SCAN+rVV10, the best at each charge that the defect held. A relaxation stops, often at its first step in the second functional, once it is predicted to gain under 4 meV more in the first or 8 meV in the second, and that gain is counted. One that runs out of steps may have up to 50 meV left. The size correction (after Kumagai and Oba) uses a static permittivity of 2.9 to 9.4 by axis.", "Only the nearest neighbours are listed, so longer bonds may be left out.", "The remaining notes are on the crystal's structure and ground state.", "The gap in r²SCAN+rVV10 is typically 20 to 30% too narrow, by our tests."], "caution": "Some of these results are doubtful; see the notes after them.", "values": {"host_band_gap_eV": 2.67, "stable_charges": [1, 0, -1], "transition_levels": [{"charges": "+1/0", "above_valence_band_eV": 1.95, "below_conduction_band_eV": 0.72}, {"charges": "0/-1", "above_valence_band_eV": null, "below_conduction_band_eV": null}]}, "structure": {"cell": {"a": 6.117, "b": 3.528, "c": 9.237, "beta": 95.18}, "sites": [["Pt", "2a", 0, 0, 0], ["N", "4i", 0.0416, 0, 0.45], ["S", "4i", 0.3149, 0, 0.8651]], "relaxed_in": "r²SCAN+rVV10", "starting_structure": "a calculated one from the Alexandria database"}, "ground_state": {"method": "r²SCAN+rVV10", "program": "our DFT code", "energy_above_hull_meV_per_atom": 20, "magnetic_order": "none"}, "notes_on_the_results": {"notes": ["VASP then ran HSE06 on five of the defect's structures and on the perfect cell, with the atoms held. Those are the states that were stable in r²SCAN or might become so, and the hybrid hasn't tested any other charge. The valence-band top is the perfect cell's highest level, moved by r²SCAN's step from its k-point to the true top, and the gap of 2.7 eV is HSE06's by our DFT code. These values leave out spin–orbit coupling, which narrows the ground state's gap by 0.05 eV.", "As the Fermi level rises through the gap, the defect's charge goes from +1 to 0, then −1. (+1/0) lies 1.95 eV above the valence-band top and 0.72 eV below the conduction-band bottom.", "At a charge of −1, it has 1 N at 1.61 Å, where N had 1 N at 1.09 Å, and lies 1.3 Å off the site, and one N atom has moved 2.5 Å off its site. At a charge of 0, with one unpaired electron and 74% of the atoms' spin on one Pt and one S, it has 1 N at 1.62 Å, where N had 1 N at 1.09 Å, and lies 1.1 Å off the site, and one N atom has moved 2.5 Å off its site. At a charge of +1, it has 1 N at 1.62 Å, where N had 1 N at 1.09 Å, and lies 0.8 Å off the site, and one N atom has moved 2.6 Å off its site.", "Where a closed shell's last filled and first empty orbitals lay close in energy and were at least partly localised, our DFT code relaxed it in r²SCAN+rVV10 both without spin and as a triplet. For the charge of −1, where they lay 0.58 eV apart, the triplet lies 0.52 eV higher than the closed shell once the spread carriers have moved with the band edges (0.20 eV higher before). Our DFT code then ran HSE06 on both spins, each held at its own structure in r²SCAN+rVV10. In HSE06 the triplet at −1 is 0.22 eV higher than the closed shell. At the closed shell's structure instead, the triplet puts a carrier into a band. No state with opposed spins and no net moment was sought.", "At a charge of +3, HSE06 leaves a force of 1.9 eV/Å, net of any in the perfect cell, on an atom of a localised state that misses being stable by 0.31 eV, so that state might gain up to some tenths of an eV by relaxing.", "At a charge of −1 at least one starting structure didn't settle, or rearranged the whole cell, and is left out.", "The charge 0 is stable by only 0.11 eV, which is within this method's error, so it may not be stable at all. In such a compound of Pt, HSE06's gap may be too wide as well as too narrow, and the levels' depths err with it.", "At one or more charges, the potentials at the distant atoms, on which the correction for the supercell's size is aligned, disagree among themselves. So that correction is unusually uncertain there, and the values that it's likeliest to spoil aren't given."], "on_the_method": {"known_error": "Only two deep acceptors' levels were checked, which were 0.06 and 0.13 eV deeper than measured."}}, "run_times": {"this_property": ["Our DFT code, r²SCAN single point, 2 runs (5 atoms): 5 s (98 k-points) and 11 s (384 k-points) on 4 vCPUs (AMD EPYC).", "Our DFT code, r²SCAN single point with band energies, 3 runs (5 atoms, 98 k-points): from 5 s (bands at 15 k-points) to 8 s (bands at 165 k-points) on 4 vCPUs (AMD EPYC), summing to 19 s.", "Our DFT code, HSE06 single point with band energies (5 atoms, 98 k-points, bands at 10 k-points): 47 s on 16 vCPUs (AMD EPYC).", "Our DFT code, r²SCAN single point with band energies (5 atoms, 192 k-points, bands at 4 k-points): 6 s on 4 vCPUs (AMD EPYC).", "Our DFT code, r²SCAN DFPT Γ-point phonons, permittivity and Born charges with their ground state (5 atoms, 192 k-points, further k-points of its own for the field's response): 28 s on 16 vCPUs (AMD EPYC).", "pydefect, finite-size charge corrections, 37 runs: 2 to 4 s each on 4 vCPUs, summing to 91 s.", "Our DFT code, r²SCAN+rVV10 relaxation of a supercell's atoms, to compare its spins, 2 runs (60 atoms, 1 k-point): 5.7 min (6 steps) and 30 min (spin-polarised, 13 steps) on 4 vCPUs (Intel Xeon).", "Our DFT code, HSE06 single point of a supercell, to compare its spins, 3 runs (60 atoms, 1 k-point): from 3.1 min to 11 min (spin-polarised) on 4 vCPUs (Intel Xeon), summing to 24 min.", "Its runs, timed or not, include those on the perfect crystal, and the semilocal search for the defect's structures."]}}